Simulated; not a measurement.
{"formula": "RhGeO4", "space_group": "Cmmm", "property": "relaxed structure and formation energy", "method": {"name": "r²SCAN", "program": "dft", "known_error": "On oxides and halides in our tests, it missed measured formation enthalpies by 0.07 eV per atom and volumes by 1% on average. Its competing phases and elements may have used any of our builds. Put on one zero, their energies agreed within 0.13 meV per atom in nine of ten, but about one magnetic run in fifty ended in another state."}, "notes": ["A learned potential took the relaxation's first steps, and DFT finished it. No distortion of lower symmetry was looked for, except any that an order of spins or orbitals brings, so the crystal may be unstable against one.", "The hull is built from a list of measured and predicted phases of these elements, in the same method. Most of those were relaxed by a learned potential and then loosely by DFT, which in a few left the potential's cell as it was.", "In our tests the cohesive energies of 22 transition metals missed by 0.4 eV per atom on average, and a compound carries its elements' errors in proportion.", "A label such as O1 counts that element's sites, in the structure's order.", "The formation energy is relative to fcc Rh, diamond Ge and O₂ molecules.", "Without a U, r²SCAN can turn an insulating oxide or halide with moments into a metal.", "The calculation leaves out spin–orbit coupling, which is strong on Rh, and can change or remove the moments, and with them the order and any gap.", "r²SCAN can give a metal moments that are too large, or that the real one lacks, and can choose the wrong order."], "caution": "Some of these results are doubtful; see the notes after them.", "structure": {"cell": {"a": 6.317, "b": 6.34, "c": 2.979}, "sites": [["Rh", "2a", 0, 0, 0], ["Ge", "2c", 0.5, 0, 0.5], ["O", "4h", 0.2008, 0, 0.5], ["O", "4i", 0, 0.3132, 0]], "relaxed_in": "r²SCAN", "before_relaxation": {"source": "a calculated one from the Open Quantum Materials Database", "space_group": "Cmmm", "cell": {"a": 6.332, "b": 6.349, "c": 3.026}, "sites": [["Rh", "2a", 0, 0, 0], ["Ge", "2c", 0.5, 0, 0.5], ["O", "4h", 0.2009, 0, 0.5], ["O", "4i", 0, 0.3128, 0]]}}, "values": {"formation_energy_eV_per_atom": -1.318, "energy_above_hull_meV_per_atom": 69, "cohesive_energy_eV_per_atom": 4.76, "band_gap_eV": 0.0, "states_at_fermi_level_per_eV_per_atom": 0.13, "unenhanced_sommerfeld_coefficient_mJ_per_K2_per_mol_of_atoms": 0.3, "density_g_per_cm3": 6.67, "volume_Å3_per_atom": 9.94, "magnetic_order": "antiferromagnetic", "kind_of_order_is_decided_in_this_method": true, "net_moment_μB_per_formula_unit": 0.0, "dimensions_of_bonding": 3, "is_polar": false, "nearest_neighbours_Å": {"Ge–O": 1.89, "Rh–O": 1.96}, "neighbours": {"Rh": "6 O (4 at 1.96 and 2 at 1.99 Å) [RhO₆ octahedron, angles 81 to 99°]", "Ge": "6 O (2 at 1.89 and 4 at 1.90 Å) [GeO₆ octahedron, angles 77 to 103°]", "O1": "1 Ge at 1.89 Å and 2 Rh at 1.96 Å", "O2": "2 Ge at 1.90 Å and 1 Rh at 1.99 Å"}, "shortest_distances_of_other_pairs_Å": {"Rh–Rh": 2.98, "Ge–Ge": 2.98, "Rh–Ge": 3.49}, "lowest_mixture_of_other_formulas": [{"formula": "GeO2", "space_group": "P4_2/mnm", "share_of_atoms": 0.5, "formation_energy_eV_per_atom": -1.818, "structure_is_from": "the Materials Project"}, {"formula": "RhO2", "space_group": "P4_2/mnm", "share_of_atoms": 0.5, "formation_energy_eV_per_atom": -0.956, "structure_is_from": "the Materials Project"}], "energy_above_that_mixture_meV_per_atom": 69}, "notes_on_the_results": {"notes": ["The states at the Fermi level are averaged over about 0.1 eV. Its bands overlap so little that this average may be what gives it most of them, so they and the Sommerfeld coefficient are only rough.", "Through its 6 O, Rh shares edges with 2 Rh, and corners with 8 Ge. Through its 6 O, Ge shares edges with 2 Ge, and corners with 8 Rh.", "Another structure of this formula, one from Alexandria in space group I4_1md, lies 47 meV per atom below the crystal. That structure has a formation energy of −1.364 eV per atom and 9.9 Å³ per atom, and is listed with 12 atoms in its primitive cell. On its own mesh of k-points, that structure's gap is zero in r²SCAN (a full calculation may find another magnetic order, and a gap that differs by about 1 eV).", "It has no gap, as the valence and conduction bands overlap, by at least 0.12 eV."]}, "run_times": {"relaxation_and_ground_state": ["The learned potential PET-MAD, first guess at the structure, which DFT may not use (6 atoms): 11 s on 4 vCPUs (Intel Xeon).", "r²SCAN single point, 9 runs: from 3 s (6 atoms, 448 k-points, light settings) to 18 s (6 atoms, 1,440 k-points, spin-polarised) on 4 vCPUs (AMD EPYC), summing to 67 s.", "r²SCAN single point, 5 runs (spin-polarised): from 4 s (12 atoms, 216 k-points, light settings) to 21 s (12 atoms, 720 k-points) on 16 vCPUs, summing to 62 s.", "r²SCAN relaxation, 2 runs (spin-polarised, 5 steps): 12 s (6 atoms, 700 k-points) and 14 s (12 atoms, 720 k-points) on 16 vCPUs.", "r²SCAN single point with band energies, 2 runs (12 atoms, 720 k-points, spin-polarised): 14 s (bands at 15 k-points) and 39 s (bands at 476 k-points) on 16 vCPUs.", "Together these used 43 vCPU-minutes."]}}